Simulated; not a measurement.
{"formula": "BiCrI6", "space_group": "C2", "property": "relaxed structure and formation energy", "method": {"name": "r²SCAN+U+rVV10 (U = 1 eV on Cr)", "program": "dft", "known_error": "On oxides and halides with a U in our tests, it missed measured formation enthalpies by 0.03 eV per atom and volumes by 2% on average. Its competing phases and elements may have used any of our builds. Put on one zero, their energies agreed within 0.13 meV per atom in nine of ten, but about one magnetic run in fifty ended in another state."}, "notes": ["A learned potential took the relaxation's first steps, and DFT finished it. No distortion of lower symmetry was looked for, except any that an order of spins or orbitals brings, so the crystal may be unstable against one.", "The values with spin–orbit coupling rest on a further run, with no atom moved and the spins started along c. All the others leave it out. In our tests on four compounds of Pb, formation energies lay 0.12 eV per atom below measured enthalpies on average without the coupling, and 0.03 below with it.", "The hull is built from a list of measured and predicted phases of these elements, in the same method. Most of those were relaxed by a learned potential and then loosely by DFT, which in a few left the potential's cell as it was.", "The energies of the metals with a U, and of O₂, F₂ and Cl₂, each have a shift that is fitted to measured formation enthalpies.", "A label such as I1 counts that element's sites, in the structure's order.", "Through its 6 I, Bi shares edges with 3 Cr. Through its 6 I, Cr shares edges with 3 Bi.", "Our list of phases has no other structure of this formula, so none was compared.", "In our tests on five chlorides and bromides, the gap in r²SCAN with a U was up to 1.5 eV too narrow.", "With spin–orbit coupling a gap in r²SCAN+U+rVV10 is usually too narrow, so it needn't be nearer the real one than the gap without.", "r²SCAN+U+rVV10 can choose the wrong magnetic order, or give one to a crystal that really has none."], "values": {"formation_energy_eV_per_atom": -0.516, "energy_above_hull_meV_per_atom": 24, "band_gap_eV": 1.14, "gap_is_direct": false, "least_direct_gap_eV": 1.32, "density_g_per_cm3": 5.42, "volume_Å3_per_atom": 39.18, "magnetic_order": "ferromagnetic", "kind_of_order_is_decided_in_this_method": true, "net_moment_μB_per_formula_unit": 3.0, "formation_energy_with_spin_orbit_eV_per_atom": -0.47, "band_gap_with_spin_orbit_eV": 0.96, "dimensions_of_bonding": 2, "is_polar": true, "nearest_neighbours_Å": {"Cr–I": 2.76, "Bi–I": 3.06}, "neighbours": {"Bi": "6 I (2 at 3.06 and 4 at 3.08 Å) [BiI₆ octahedron, angles 82 to 94°]", "Cr": "6 I (2 at 2.76 and 4 at 2.77 Å) [CrI₆ octahedron, angles 87 to 94°]", "I1": "1 Cr at 2.77 Å and 1 Bi at 3.08 Å (Cr–I–Bi 92°)", "I2": "1 Cr at 2.76 Å and 1 Bi at 3.06 Å (Cr–I–Bi 93°)", "I3": "1 Cr at 2.77 Å and 1 Bi at 3.08 Å (Cr–I–Bi 92°)"}, "lowest_mixture_of_other_formulas": [{"formula": "BiI3", "space_group": "R-3", "share_of_atoms": 0.5, "formation_energy_eV_per_atom": -0.513, "structure_is_from": "the Materials Project"}, {"formula": "CrI3", "space_group": "P3_112", "share_of_atoms": 0.5, "formation_energy_eV_per_atom": -0.566, "structure_is_from": "the Materials Project"}], "energy_above_that_mixture_meV_per_atom": 24}, "structure": {"cell": {"a": 7.299, "b": 12.67, "c": 7.187, "beta": 109.39}, "sites": [["Bi", "2a", 0, 0, 0], ["Cr", "2a", 0, 0.6671, 0], ["I", "4c", 0.2343, 0.817, 0.2489], ["I", "4c", 0.2266, 0.6705, 0.7603], ["I", "4c", 0.2272, 0.5143, 0.2459]], "relaxed_in": "r²SCAN+U+rVV10 (U = 1 eV on Cr)", "before_relaxation": {"source": "a calculated one from the Open Quantum Materials Database", "space_group": "C2", "cell": {"a": 7.504, "b": 12.989, "c": 7.523, "beta": 108.72}, "sites": [["Bi", "2a", 0, 0, 0], ["Cr", "2a", 0, 0.6668, 0], ["I", "4c", 0.2178, 0.8152, 0.2357], ["I", "4c", 0.2216, 0.6651, 0.7697], ["I", "4c", 0.2256, 0.5202, 0.2332]]}}, "notes_on_the_results": {"notes": ["The strongest bonds, judged by their lengths, form layers, and the shortest contact between those is I–I at 4.09 Å.", "The formation energy is relative to rhombohedral Bi, Cr's fitted energy and solid I₂.", "Occupations of the d shells' natural orbitals, out of 1 for each spin, with U = 1 eV on Cr: Cr, majority 0.99 × 3, 0.52, 0.51 and minority 0.24 × 2, 0.06 × 3.", "The band gap is indirect, from a point near k = (0.17, 0.17, 0.21) to the zone-boundary point k = (0, 1, 0.5). Both edges of the gap belong to the majority spin. The least direct gap within one spin lies at a point near k = (0.17, 0.42, 0.22). Here k is in the reciprocal axes of the conventional cell."]}, "run_times": {"relaxation_and_ground_state": ["The learned potential PET-OMat, first guess at the structure, which DFT may not use (8 atoms): 10 s on 4 vCPUs (AMD EPYC).", "r²SCAN+U+rVV10 single point, 10 runs (spin-polarised): from 21 s (8 atoms, 24 k-points, light settings) to 36 s (16 atoms, 12 k-points, light settings) on 4 vCPUs (Intel Xeon), summing to 4.7 min.", "r²SCAN+U+rVV10 single point, 3 runs (spin-polarised, light settings): from 14 s to 16 s (both of those: 16 atoms, 18 k-points) on 16 vCPUs, summing to 44 s.", "r²SCAN+U+rVV10 relaxation, 6 runs (spin-polarised): from 14 s (8 atoms, 36 k-points, 4 steps) to 5.2 min (32 atoms, 48 k-points, 2 steps) on 16 vCPUs, summing to 8.5 min.", "r²SCAN+U+rVV10 single point with band energies, 3 runs (8 atoms, 192 k-points, spin-polarised): from 15 s (bands at 15 k-points) to 21 s (bands at 81 k-points) on 16 vCPUs (AMD EPYC), summing to 53 s.", "r²SCAN+U+rVV10 single point with band energies (8 atoms, 3×3×3 k-mesh, bands at 18 k-points, spin-polarised): 42 s on 4 vCPUs (Intel Xeon).", "r²SCAN+U+rVV10+SOC single point with band energies, 2 runs (8 atoms, 3×3×3 k-mesh): 14 s (bands at 18 k-points) and 57 s (with a search for the band edges over many further k-points) on 16 vCPUs.", "Together these used 3.4 vCPU-hours."]}}